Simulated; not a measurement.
{"formula": "Ag2BeSnSe4", "space_group": "I-4", "property": "surface energy and band edges", "of": {"face": "(1 0 1)", "terminations": ["half a plane of Ag, with Se at 0.77 Å beneath it as cut", "half a plane of Ag, with Se at 0.47 Å beneath it as cut"]}, "method": {"name": "r²SCAN+rVV10 on a slab", "program": "dft"}, "notes": ["The cut leaves half of one plane on each side, and a face that ends in a whole plane can have very different values.", "The cut breaks 8.1 Ag–Se (2.63 to 2.65 Å) and 2.7 Be–Se (2.23 Å) bonds per nm², for the two new faces together.", "The slab's two sides differ, so its energy and stress are their means, and any pair of numbers is in the order of the terminations.", "The slab is bare and stoichiometric. A learned potential (PET-OMat) chose its cut.", "The values leave out spin–orbit coupling.", "The remaining notes are on the crystal's structure and ground state.", "r²SCAN+rVV10 puts Cu's and Ag's filled d levels too high, so such a compound's gap is typically 0.6 to 1.1 eV too narrow, and can close."], "caution": "Some of these results are doubtful; see the notes after them.", "structure": {"cell": {"a": 5.965, "c": 10.844}, "sites": [["Ag", "2a", 0, 0, 0], ["Ag", "2c", 0, 0.5, 0.25], ["Be", "2b", 0, 0, 0.5], ["Sn", "2d", 0, 0.5, 0.75], ["Se", "8g", 0.2159, 0.227, 0.6127]], "relaxed_in": "r²SCAN+rVV10", "starting_structure": "a calculated one from the Alexandria database", "slab": {"atoms": 64, "thickness_A": 20.9, "surface_cell": {"a": 6.87, "b": 10.88, "gamma": 98.9}}}, "values": {"mean_surface_energy_J_per_m2": null, "ionisation_energy_eV": null, "electron_affinity_eV": null}, "ground_state": {"method": "r²SCAN+rVV10", "program": "dft", "energy_above_hull_meV_per_atom": 15, "magnetic_order": "none"}, "notes_on_the_results": {"notes": ["As cut, the slab seems to have an electric field inside, from a polar cut or from charge that passes between its sides, and it wasn't relaxed. Another termination of this face needn't have one. Such a field tilts a slab's levels, and makes its energy depend on its thickness. So its figures are unreliable, and none is given as a value."], "on_the_method": {"known_error": "None applies, since it gives no value."}}, "run_times": {"this_property": ["The learned potential PET-OMat, first guess at the structure, which DFT may not use (8 atoms): 9 s on 4 vCPUs (AMD EPYC).", "The learned potential PET-OMat, screening and relaxations of candidate slabs, 5 runs (at most 128 atoms): from 67 s (1 face) to 9.0 min (14 faces) on 16 vCPUs, summing to 14 min.", "r²SCAN+rVV10 single point, 45 runs: from 13 s (16 atoms, 85 k-points) to 32 min (144 atoms, 20 k-points, cell with vacuum) on 16 vCPUs, summing to 2.9 h.", "r²SCAN+rVV10 single point, 4 runs (8 atoms): from 38 s (200 k-points) to 51 s (175 k-points) on 4 vCPUs (Intel Xeon), summing to 2.9 min.", "r²SCAN+rVV10 relaxation in a fixed cell, 7 runs (cell with vacuum): from 58 s (24 atoms, 36 k-points, 4 steps) to 4.6 min (72 atoms, 8 k-points, 8 steps) on 16 vCPUs (Intel Xeon), summing to 18 min.", "HSE06 single point with band energies (8 atoms, 75 k-points, bands at 2 k-points): 45 s on 16 vCPUs (Intel Xeon).", "r²SCAN+rVV10 single point with band energies, 2 runs (8 atoms, bands at 1 k-point): 13 s (75 k-points) and 14 s (5×5×5 k-mesh) on 4 vCPUs (Intel Xeon).", "r²SCAN+rVV10 single point with band energies, 2 runs (bands at 22 k-points, cell with vacuum): 2.6 min (48 atoms, 15 k-points) and 6.0 min (72 atoms, 10 k-points) on 16 vCPUs (Intel Xeon).", "HSE06 single point, 3 runs (cell with vacuum): from 1.8 min (24 atoms, 9 k-points) to 3.1 min (48 atoms, 3 k-points) on 16 vCPUs (Intel Xeon), summing to 7.7 min.", "Together these used 59 vCPU-hours.", "These runs were for 10 cuts of its faces together."]}}